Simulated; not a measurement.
{"formula": "LiCa3OsO6", "space_group": "R-3c", "property": "relaxed structure and ground state", "method": {"name": "SCAN", "program": "VASP 6.6.1", "in_general": "The crystal is relaxed with density functional theory in VASP, a plane-wave PAW code, using SCAN, a meta-GGA functional, with spin. DFT starts from a learned potential's guess (PET-MAD or PET-OMat) where that lies near the starting structure, and from the starting structure too where the guess goes far. A few collinear magnetic orders are tried wherever a moment survives, and the relaxation keeps the starting symmetry unless such an order lowers it. All this is at 0 K, for perfectly ordered crystals, without zero-point energy, spin–orbit coupling, a Hubbard U or long-range dispersion forces. VASP gives the energies, forces and stresses, and our own optimiser moves the atoms and the cell, with the stress corrected for the finite cutoff."}, "structure": {"cell": {"a": 9.23, "c": 10.717}, "sites": [["Li", "6a", 0, 0, 0.25], ["Ca", "18e", 0.3542, 0, 0.25], ["Os", "6b", 0, 0, 0], ["O", "36f", 0.0289, 0.1848, 0.3937]], "relaxed_in": "SCAN", "starting_structure": "a measured one from the Crystallography Open Database", "before_relaxation": {"space_group": "R-3c", "cell": {"a": 9.274, "c": 10.78}, "sites": [["Li", "6a", 0, 0, 0.25], ["Ca", "18e", 0.3543, 0, 0.25], ["Os", "6b", 0, 0, 0], ["O", "36f", 0.0277, 0.1835, 0.3943]]}}, "values": {"volume_Å3_per_atom": 11.98, "density_g_per_cm3": 5.21, "formation_energy_eV_per_atom": -2.535, "band_gap_eV": 1.49, "least_direct_gap_eV": 1.49, "magnetic_order": "antiferromagnetic", "net_spin_moment_μB_per_formula_unit": 0.0, "largest_atomic_spin_moment_μB": 1.3}, "measured": ["Measured at 290 K: a = 9.274 Å and c = 10.780 Å (Shi et al., Journal of the American Chemical Society, 2010; COD 4102563). The relaxed volume is 1.5% smaller. In the measured cell, the relaxed fractional coordinates put every atom within 0.02 Å of its measured place."], "notes_on_the_results": {"notes": ["Relaxed LiCa₃OsO₆: space group R-3c, 22 atoms in the primitive cell, 11.98 Å³ per atom, 5.21 g/cm³", "Neighbours: Li has 6 O at 2.21 Å [distorted LiO₆ trigonal prism]. Ca has 8 O at 2.30 to 2.74 Å. Os has 6 O at 1.96 Å [OsO₆ octahedron]. O has 1 Os at 1.96 Å, 1 Li at 2.21 Å and 4 Ca at 2.30 to 2.74 Å. The shortest Li–Os distance is 2.68 Å, Ca–Os 3.12 Å, Li–Ca 3.27 Å and Ca–Ca 3.48 Å.", "Formation energy: −2.535 eV per atom, from bcc Li (space group Im-3m), fcc Ca (space group Fm-3m), hcp Os (space group P6_3/mmc) and O₂ molecules.", "Magnetism: antiferromagnetic, with no net moment. Spins are opposed in all of the Os–Os pairs at 5.36 Å and in all at 5.62 Å. The spins form alternating (101) layers, 3.2 Å apart. The moments within atomic spheres, whose radii are about 0.4 of each atom's shortest bond and so grow with it, are Os ±1.30, O ±0.11 μB.", "This is the lowest state found from seven collinear starts. On the structure relaxed from parallel spins, rougher runs with fewer k-points give the states these energies in meV per Os, by the share of Os–Os pairs that are opposed: this order (all at 5.36 Å, all at 5.62 Å and none at 6.42 Å), −52; all at 5.36 Å, 1/3 at 5.62 Å and 2/3 at 6.42 Å, −43; half at 5.36 Å, half at 5.62 Å and all at 6.42 Å, −35; half at 5.36 Å, half at 5.62 Å and 1/3 at 6.42 Å, −30; parallel, 0. With the full k-points, and relaxed only where that promised a gain, this state lies 52 meV per Os below parallel spins. Relaxing this order promised next to no gain, so its structure is the one to which the parallel start relaxed. The list leaves out further states, from −29 up.", "Band gap (SCAN): 1.49 eV, direct, at the zone-boundary point k = (0.5, 0, 0.5). Here k is in the reciprocal axes of the conventional cell."]}, "run_times": {"this_calculation": ["The learned potential PET-MAD, first guess at the structure, which DFT may not use (22 atoms): 15 s on 4 vCPUs (Intel Xeon).", "VASP, SCAN single point, 5 runs (22 atoms, light settings): from 4.1 min (54 k-points) to 10 min (4×4×4 k-mesh, spin-polarised) on 4 vCPUs, summing to 40 min.", "VASP, SCAN single point, 8 runs (spin-polarised): from 7.4 min (22 atoms, 108 k-points) to 28 min (44 atoms, 32 k-points, light settings) on 16 vCPUs, summing to 2.1 h.", "The learned potential PET-OMat, finite-difference Hessian to precondition DFT's relaxation (22 atoms): 9 s on 4 vCPUs (AMD EPYC).", "VASP, SCAN relaxation (22 atoms, 54 k-points, spin-polarised, 3 steps): 17 min on 16 vCPUs (AMD EPYC).", "VASP, SCAN single point with band energies (22 atoms, 108 k-points, bands at 63 k-points, spin-polarised): 12 min on 16 vCPUs (Intel Xeon).", "Together these used 45 vCPU-hours."]}}